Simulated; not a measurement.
{"formula": "LaNiAg", "space_group": "Cmcm", "property": "plasma frequency and Fermi velocity", "method": {"name": "r²SCAN", "program": "The DFT code and BoltzTraP2 26.3.1", "known_error": "In our tests on 28 metals, its plasma frequencies missed the measured ones by 13% in the median and were mostly too high, most of all in the magnets Fe and FeSn, at 1.7 and 2.6 times the measured."}, "notes": ["BoltzTraP2 interpolated the bands from 709 irreducible k-points. The sums over the Fermi surface are at 300 K, without spin–orbit coupling. The plasma frequency is Drude's, unscreened. All electrons are taken to have one mean free path λ, which isn't calculated. Correlations that make electrons heavier are left out."], "values": {"plasma_frequency_eV": 3.89, "rms_fermi_velocity_1e5_m_per_s": 4.08, "resistivity_times_mean_free_path_1e-16_ohm_m2": 14.5, "lowest_plasma_frequency_eV": 3.47, "highest_plasma_frequency_eV": 4.21, "resistivity_times_mean_free_path_along_best_axis_1e-16_ohm_m2": 13.4, "resistivity_times_mean_free_path_along_worst_axis_1e-16_ohm_m2": 15.2}, "structure": {"cell": {"a": 3.832, "b": 17.043, "c": 3.904}, "sites": [["La", "4c", 0, 0.1019, 0.25], ["Ni", "4c", 0, 0.4582, 0.25], ["Ag", "4c", 0, 0.2898, 0.25]], "relaxed_in": "r²SCAN", "starting_structure": "a calculated one from the Alexandria database"}, "ground_state": {"method": "r²SCAN", "program": "dft", "energy_above_hull_meV_per_atom": 19, "magnetic_order": "none"}, "notes_on_the_results": {"notes": ["The plasma frequency is 4.21 eV along c, 3.94 along a and 3.47 along b, with a root mean square of 3.89. On their own k-mesh, these sums have 0.74 states per eV and atom at the Fermi level.", "The resistivity times λ is 13.4 × 10⁻¹⁶ Ω m² along c, 15.1 along b and 15.2 along a, with a harmonic mean of 14.5."]}, "run_times": {"this_property": ["r²SCAN single point with band energies (6 atoms, 360 k-points, bands at 112 k-points): 18 s on 4 vCPUs (AMD EPYC).", "r²SCAN single point with band energies, 4 runs (6 atoms, 360 k-points): from 8 s (bands at 292 k-points) to 15 s (bands at 320 k-points) on 16 vCPUs (AMD EPYC), summing to 49 s.", "BoltzTraP2, band interpolation and Boltzmann transport, 3 runs (6 atoms, 5 bands): from 4 s (112 irreducible k-points) to 6 s (709 irreducible k-points) on 4 vCPUs (Intel Xeon), summing to 14 s.", "Together these used 15 vCPU-minutes."]}}